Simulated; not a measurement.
{"step": "Ru(C2H5)Cp(CO)2* + O* → Ru(cyclo[CCHCHCHCH])(C2H5)(CO)2* + OH*", "covered_by": "O*, 10 in the cell, or 5.9 a nm²", "abbreviations": {"Cp": "cyclopentadienyl, C5H5"}, "face": "Ru(10-15)", "about": "Part of a network of reactions for the thermal atomic layer deposition of Ru on itself. The slab was cut from the crystal at rev-vdW-DF2's lattice (a = 2.711, c = 4.276 Å), and is 7.2 Å thick, with its lowest 50% of atoms held. It has narrow (0001) terraces, between steps of both close-packed sorts. In rev-vdW-DF2's tests of this slab with Cl, CO and an adatom, a finer k-mesh than the energies' moved an energy of adsorption by up to 0.01 eV (0.6%), a wider cell (where the site was the same) by 0.01 eV (0.6%), and more held layers by 0.13 eV (7.0%), where the percentages are of those energies' mean size.", "method": "Plane-wave PAW DFT in our DFT code. rev-vdW-DF2 made the structures and vibrations, from starts that learned potentials proposed, and r²SCAN+rVV10, optB88-vdW and RPBE are single points on those structures. optB88-vdW is close kin to rev-vdW-DF2, so their agreement shows little. RPBE has no dispersion, so it binds large fragments too weakly, to the slab and to each other. A star marks what is adsorbed. Energies are electronic, with no zero-point energy unless they say so. PET-MAD ran with D3 dispersion. The slab is Ru100, with its lowest 50 atoms held, in a cell of 1.69 nm² by 25 Å, with a dipole correction. Its k-mesh is 2×2 shifted for structures and 2×2 shifted for energies, which are extrapolated from a Gaussian smearing of 0.2 eV. Each energy had a search for lower electronic states. rev-vdW-DF2's also tested for a magnet, and the other methods have spin only where it found one. In a bond or a structure the slab's atoms are marked (s) and the layer's (l), and z is from the slab's highest atom under the layer alone. Atoms count as bonded within 1.22 times the sum of their covalent radii plus 0.1 Å, and hollows of different stacking aren't told apart. Wavenumbers are with the slab held still, so by the reduced mass the stretch of a bond to one of its atoms is too low, by up to about half where that atom is much the lighter. The layer is held still too, so the stretch of a heavy atom's bond to one of its light atoms can be several times too low. The layer's copies are spectators, and whatever the equation names is added to them. Every structure has that same count, which stay whole on the slab but are arranged anew, and its energy is taken against the layer alone, as its own search arranged it, which needn't be the lowest way. What is added can squeeze the spectators into the rest of a small cell, which can cost more than on a wide face at this coverage. Only a metal atom that is added, bare or in a complex, may bond to spectators, and not if one of its ligands is their like. Any other bond to one counts as another species, and so as another step. Whether such a layer would form, or last at a process's temperature, isn't tested here. Each reactant and product is at its lowest found, in a cell of its own with the whole layer. But Ru(C2H5)Cp(CO)2* was sought by landing the free molecule, so a lower form may lie behind a barrier. A path may pass through such a form, and the values still count from the given one.", "the_layer_alone_in_rev-vdW-DF2": {"copies_by_their_bonds": {"O to 3 Ru": 8, "O to 2 Ru": 2}}, "search": "The learned potential PET-MAD began 18 scans and 40 guesses with the bonds half made, tried tops in 112 further arrangements of the spectators, and refined the lowest. Another search began from a low pose of Ru(C2H5)Cp(CO)2* that DFT had relaxed. DFT tried only the lowest few paths, and a lower one may exist. Moves between sites, of the spectators too, are taken to be faster than the step.", "known_errors": ["Against 15 barriers of small molecules on Ru, Rh, Ir and NiAl, derived from measurements (three are those of functionals that match molecular beams, one of them RPBE), the mean absolute error was 0.41 eV (46% of the mean size) in rev-vdW-DF2, 0.50 (55%) in r²SCAN+rVV10, 0.35 (39%) in optB88-vdW and 0.16 (18%) in RPBE. On average rev-vdW-DF2 put the 7 from the gas 0.56 eV (77%) too low, the 5 splittings on the surface 0.29 eV (31%) too low and the 3 recombinations 0.28 eV (22%) too high. In rev-vdW-DF2, 29 differences between them of over 0.2 eV (0.87 on average) were 58% off, and 86% had the right sign. So rev-vdW-DF2 missed our pass mark (0.2 eV and 25%, with differences under 50% off and 85% right in sign). RPBE met it. Trends between faces are barely tested. No measured case had a halogen, a precursor or a large ligand, or was on Mo or a silicide.", "In all 26 whole reactions that were checked against tabulated enthalpies (of metal halides, carbonyls and RuO₄), all four methods put the way from the gaseous precursor to the film too far uphill, by a mean 1.6 to 1.9 eV a molecule (47% to 57% of the mean size). Their spread doesn't show this error, and how it's shared among the steps is unknown.", "That check is of clean faces. Among spectators only two values were checked, water's binding among O on Ru and CO's barrier to burning among O on Rh (with 0.44 of a layer, against the measured 0.5), and the mean absolute error was 0.18 eV (20% of the mean size) in rev-vdW-DF2, 0.33 (37%) in r²SCAN+rVV10, 0.18 (21%) in optB88-vdW and 0.27 (30%) in RPBE. These are too few for a pass.", "A lower arrangement may exist. A fragment that is no step's reactant has seldom had such a start.", "Of 161 random states and tops on covered faces, a search twice as long from another seed found one lower by over 0.1 eV for 29 (18%), by 1.12 eV at most, and only a higher one for 25. It found one for 1 of the 2 that had none.", "In 14 random cases with no spin in the narrower cells, VASP's r²SCAN+rVV10 gave the saddles' heights over their two ends within 0.008 eV of this program's on average (1.0% of their mean size), and 0.04 eV at worst."], "outcome": "The top is a saddle that was converged on DFT's forces, with a negative curvature along its mode. DFT relaxations from its two sides gave the structures before and after it. Those could stop at 0.05 eV/Å, so either may be a shelf and no true minimum.", "top_above_the_reactants_eV": {"covered": {"rev-vdW-DF2": 2.02, "r²SCAN+rVV10": 2.0, "optB88-vdW": 1.97, "RPBE": 1.54, "range": "0.48 eV, 25% of their mean size (0.05 eV without RPBE)"}}, "rise_of_the_top_from_the_clean_face_eV": {"rev-vdW-DF2": 2.3, "r²SCAN+rVV10": 2.51, "optB88-vdW": 2.15, "RPBE": 1.97, "range": "0.54 eV, 24% of their mean size (0.36 eV without RPBE)", "signs": "agree"}, "rates": {"about": "By transition-state theory, at kT/h over the highest in free energy of the top and the two sides, with no tunnelling, diffusion or count of equivalent paths. Where two fragments meet, a constant is per site, and is to be multiplied by both coverages. The adsorbate's atoms vibrate harmonically on a rigid slab, with imaginary modes and those under 50 cm⁻¹ raised to that, which understates the entropy of what is loosely bound. They leave out the layer's own vibrations and the entropy of its arrangements. The products apart have no energy here, so no rise to them is counted.", "°C": [200, 300, 400], "forward": {"rev-vdW-DF2_zero_point_change_to_the_top_eV": -0.16, "rev-vdW-DF2_prefactor_over_the_top_at_300_°C_per_s": "7.4e+13", "log10_rate_constant_per_s": {"rev-vdW-DF2": [-6.0, -2.5, 0.0], "r²SCAN+rVV10": [-5.8, -2.3, 0.2], "optB88-vdW": [-5.5, -2.0, 0.4], "RPBE": [-0.9, 1.7, 3.6], "range": [5.1, 4.2, 3.6], "range_without_RPBE": [0.5, 0.5, 0.4]}}}, "in_rev-vdW-DF2": {"apart": {"Ru(C2H5)Cp(CO)2*": "Ru to 5 Ru; C to 1 Ru (×3); C to 2 Ru (×2); O to 1 Ru (×2)", "O*": "O to 3 Ru"}, "along_the_path": {"before": {"eV_against_the_top_on_the_structures_mesh": -1.28, "parting_C11–H12_Å": 1.09, "forming_H12–O23_Å": 2.28, "bonded": "Ru to 2 Ru; C to 1 Ru; O to 1 Ru (×2); C to 3 Ru; O to 3 Ru"}, "top": {"eV_against_the_top_on_the_structures_mesh": 0.0, "parting_C11–H12_Å": 1.51, "forming_H12–O23_Å": 1.14, "bonded": "Ru to 2 Ru; C to 1 Ru (×2); O to 1 Ru (×2); C to 3 Ru; O to 3 Ru"}, "after": {"eV_against_the_top_on_the_structures_mesh": -0.07, "parting_C11–H12_Å": 1.9, "forming_H12–O23_Å": 1.0, "bonded": "Ru to 2 Ru; C to 1 Ru (×2); O to 1 Ru (×2); C to 3 Ru; O to 3 Ru"}}, "at_the_top": {"bonds_to_the_slab_Å": {"Ru1–Ru(s)": [2.64, 2.86], "C11–Ru(s)": [2.23], "C19–Ru(s)": [2.1], "O20–Ru(s)": [2.31], "C21–Ru(s)": [2.29, 2.31, 2.41], "O22–Ru(s)": [2.21], "O23–Ru(s)": [2.04, 2.07, 2.11]}, "own_bonds_Å": {"Ru1–C2": 2.18, "C2–C5": 1.52, "Ru1–C9": 2.28, "Ru1–C11": 2.23, "C9–C11": 1.46, "Ru1–C13": 2.24, "C11–C13": 1.46, "Ru1–C15": 2.31, "C13–C15": 1.42, "Ru1–C17": 2.31, "C9–C17": 1.42, "C15–C17": 1.43, "Ru1–C19": 1.95, "C19–O20": 1.21, "Ru1–C21": 1.94, "C21–O22": 1.23}, "bader_charge_e": -1.15, "bader_charges_e": {"Ru1": 0.8, "C2": -0.13, "C5": 0.03, "C9": -0.1, "C11": -0.39, "C13": -0.1, "C15": -0.1, "C17": -0.08, "C19": 0.66, "O20": -1.08, "C21": 0.54, "O22": -1.07, "O23": -0.99}, "work_function_eV": {"the_layer_alone": 5.87, "with_it": 5.18}, "wavenumbers_cm-1": "837i 56 67 75 87 99 117 138 148 165 189 209 225 246 258 274 312 324 335 363 395 403 419 428 436 461 478 533 538 577 644 685 799 809 819 839 873 916 925 948 975 1009 1025 1045 1075 1086 1128 1152 1166 1224 1262 1333 1360 1386 1395 1414 1436 1443 1541 1623 2924 2945 2975 2996 3021 3132 3139 3145 3153", "to_the_nearest_spectators_Å": ["H14–O(l) 2.11", "H10–O(l) 2.38", "O20–O(l) 3.12"]}}, "notes": ["Some of the clean face's values are from a cell of another width."], "run_times": ["a search for a fragment's layers with the learned potential PET-MAD (140 atoms): 4,876 s on 16 vCPUs (AMD EPYC).", "anneals by molecular dynamics, and relaxations with a learned potential, and not DFT (110 atoms): 48 s on one shared H100.", "relaxations with a learned potential, and not DFT (110 atoms): 1 s on one shared H100.", "rev-vdW-DF2 relaxation of a slab in our DFT code, 5 runs (110 atoms): 116 to 188 s each on 16 vCPUs (AMD EPYC, Intel Xeon).", "rev-vdW-DF2 single point on a slab in our DFT code, with a search for lower electronic states, 4 runs (110 to 133 atoms): 81 to 1,042 s each on 16 vCPUs (AMD EPYC).", "a search for a fragment's poses with the learned potential PET-MAD (122 atoms): 2,779 s on 16 vCPUs (AMD EPYC).", "a search for a step's saddles with the learned potential PET-MAD, 3 runs (123 to 133 atoms): 1,326 to 2,685 s each on 16 vCPUs (Intel Xeon).", "a search for a fragment's poses among spectators with the learned potential PET-MAD (132 atoms): 1,595 s on 16 vCPUs (AMD EPYC).", "rev-vdW-DF2 search for a saddle and its ends in our DFT code, with the learned potential PET-MAD choosing the steps, 2 runs (133 atoms): 2,418 to 3,114 s each on 16 vCPUs (AMD EPYC, Intel Xeon).", "r²SCAN+rVV10 single point on a slab in our DFT code, with a search for lower electronic states, 2 runs (110 to 133 atoms): 335 to 554 s each on 16 vCPUs (AMD EPYC, Intel Xeon).", "optB88-vdW single point on a slab in our DFT code, with a search for lower electronic states, 2 runs (110 to 133 atoms): 77 to 96 s each on 16 vCPUs (AMD EPYC).", "RPBE single point on a slab in our DFT code, with a search for lower electronic states, 2 runs (110 to 133 atoms): 61 to 95 s each on 16 vCPUs (AMD EPYC, Intel Xeon).", "rev-vdW-DF2 force constants of an adsorbate by finite differences in our DFT code, 4 runs (133 atoms): 1,397 to 3,224 s each on 16 vCPUs (AMD EPYC, Intel Xeon)."]}